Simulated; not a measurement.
{"formula": "BaMgIrIn2", "space_group": "P4/mmm", "property": "plasma frequency and Fermi velocity", "method": {"name": "r²SCAN", "program": "The DFT code and BoltzTraP2 26.3.1", "known_error": "In our tests on 28 metals, its plasma frequencies missed the measured ones by 13% in the median and were mostly too high, most of all in the magnets Fe and FeSn, at 1.7 and 2.6 times the measured."}, "notes": ["BoltzTraP2 interpolated the bands from 935 irreducible k-points. The sums over the Fermi surface are at 300 K, without spin–orbit coupling. The plasma frequency is Drude's, unscreened. All electrons are taken to have one mean free path λ, which isn't calculated. Correlations that make electrons heavier are left out.", "These are the figures of the magnetic order that is given, and can change much with that order."], "caution": "The crystal's structure or ground state is in some doubt; see the notes after the results.", "structure": {"cell": {"a": 5.188, "c": 5.111}, "sites": [["Ba", "1a", 0, 0, 0], ["Mg", "1c", 0.5, 0.5, 0], ["Ir", "1d", 0.5, 0.5, 0.5], ["In", "2e", 0, 0.5, 0.5]], "relaxed_in": "r²SCAN", "starting_structure": "a calculated one from the Alexandria database"}, "values": {"plasma_frequency_eV": 2.57, "rms_fermi_velocity_1e5_m_per_s": 3.99, "resistivity_times_mean_free_path_1e-16_ohm_m2": 32.8, "lowest_plasma_frequency_eV": 2.45, "highest_plasma_frequency_eV": 2.78, "resistivity_times_mean_free_path_along_best_axis_1e-16_ohm_m2": 29.3, "resistivity_times_mean_free_path_along_worst_axis_1e-16_ohm_m2": 34.9, "spin_polarisation_of_current_percent": 24}, "ground_state": {"method": "r²SCAN", "program": "dft", "energy_above_hull_meV_per_atom": 93, "magnetic_order": "ferromagnetic"}, "notes_on_the_results": {"notes": ["The plasma frequency is 2.45 eV in the ab plane and 2.78 along c, with a root mean square of 2.57.", "The resistivity times λ is 34.9 × 10⁻¹⁶ Ω m² in the ab plane and 29.3 along c, with a harmonic mean of 32.8.", "The mean plasma frequency is 2.02 eV for the majority spin and 1.58 eV for the minority spin, which add in squares. In these sums the two spins have 0.18 and 0.26 states per eV and atom, with root-mean-square velocities of 4.91 and 3.20 × 10⁵ m/s. With one relaxation time, the current's spin polarisation is 24%, in favour of the majority spin.", "The remaining notes are on the crystal's structure and ground state.", "DFT often gives a metal weak moments that the real one lacks, so this one's may not be real."]}, "run_times": {"this_property": ["r²SCAN single point with band energies (5 atoms, 640 k-points, bands at 70 k-points, spin-polarised): 42 s on 4 vCPUs (Intel Xeon).", "r²SCAN single point with band energies, 6 runs (5 atoms, 640 k-points, spin-polarised): from 9 s to 23 s (both of those: bands at 320 k-points) on 16 vCPUs, summing to 99 s.", "BoltzTraP2, band interpolation and Boltzmann transport, 4 runs (5 atoms, 6 bands): from 4 s (70 irreducible k-points) to 10 s (935 irreducible k-points) on 4 vCPUs (AMD EPYC), summing to 23 s.", "Together these used 31 vCPU-minutes."]}}